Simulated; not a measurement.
{"material": "amorphous Si₆₆Zn₂₃Ca₁₁ oxide", "family": "silicate glasses and oxynitrides", "design": {"base": "Si", "second": "Ca", "second_percent": 11, "third": "Zn", "third_percent": 23, "fourth": null, "fourth_percent": 0, "nitrogen": 0}, "nominal_atomic_percent": {"Ca": 4.14, "O": 62.41, "Si": 24.81, "Zn": 8.65}, "method": "One cell of this glass, which learned potentials quenched from the melt and DFT then relaxed. One cell's values scatter about the glass's. Springs kept the hot anions from pairing. So fast a quench leaves more disorder than a real glass has, and the composition may really crystallise or unmix. VASP then calculated the cells in r²SCAN+rVV10 at one k-point, without spin. A cell counts as relaxed if no force is over 0.15 eV/Å. A learned potential proposes how the ions follow a strain or a field, and directions in which it slides are pinned. That can leave one cell's modulus a fifth too high. The moduli are Voigt's averages, an upper bound. Neighbours are counted within 1.32 times the cation's usual distance to its three nearest anions, and their means are over the cations. The mean bond length averages each kind of bond's median. The formation energy is from the elements' crystals and molecules, whose runs had their own cutoff and k-meshes, with no correction. The electrons' responses are plain r²SCAN's. The spectrum is of independent electrons on a finer mesh, with the empty bands raised by HSE06's shift. Tauc's line is fitted where α is 30,000 to 200,000 per cm, and no gap is given where it ends well below the cells' lowest transitions. The index is at 633 nm, from ε∞ in a finite field, with that spectrum's dispersion.", "check_against_measurements": {"summary": "Against measurements on dense films and bulk glasses of oxides and oxynitrides, this method's mean error, and its root-mean-square error in a change, were: density 1% low and 5% (45 cases); Young's modulus 18% low and 21% (29 cases); index 1% high and 3% (34 cases); dielectric constant κ 3% low and 37% (76 cases); Tauc gap 13% low and 23% (31 cases, and 1 with no value). Over amorphous materials of all sorts, they were 1% high and 2% for 50 bond lengths, and 1% high and 13% for 53 coordination numbers. No formation energy or thermal conductivity was compared.", "properties": {"density": {"bar": "met", "least_change_taken_as_resolved": "12%"}, "Young's modulus": {"bar": "missed, with an error in a change of 21% (23% among films), against a bar of 11% and 64% for predicting no change", "least_change_taken_as_resolved": "26%"}, "refractive index": {"bar": "missed, with an error in a change of 4.1% among films, against a bar of 3.5% and 19% for predicting no change", "least_change_taken_as_resolved": "7%"}, "dielectric constant κ": {"bar": "missed, with an error in a change of 37% (45% among films), against a bar of 15% and 90% for predicting no change", "least_change_taken_as_resolved": "45%"}, "Tauc gap": {"bar": "missed, with an error in a change of 23%, against a bar of 9% and 39% for predicting no change", "least_change_taken_as_resolved": "26%"}, "mean bond length": {"bar": "missed, with an error in a change of 2.7% among films, against a bar of 2% and 22% for predicting no change", "least_change_taken_as_resolved": "4%"}, "mean coordination number": {"bar": "missed, with an error in a change of 13% (15% among films), against a bar of 10% and 69% for predicting no change", "least_change_taken_as_resolved": "17%"}}}, "atoms_in_the_cell": {"Ca": 4, "O": 63, "Si": 25, "Zn": 9}, "density_g_per_cm3": 2.94, "youngs_modulus_gpa": 64.319, "mean_coordination": 4.237, "mean_bond_length_angstrom": 1.841, "formation_energy_ev_per_atom": -2.773, "static_dielectric_constant": 6.442, "refractive_index": 1.581, "tauc_gap_ev": 5.143, "bulk_modulus_gpa": 38.49, "shear_modulus_gpa": 26.328, "electronic_dielectric_constant": 2.463, "hse06_gap_between_levels_at_gamma_ev": 5.102, "failures": [], "structure_from_the_learned_potential": {"cubic_cell_side_angstrom": 11.225, "positions_angstrom": {"Ca": [[1.257, 7.704, 4.005], [8.473, 7.381, 3.43], [1.254, 10.715, 7.508], [5.49, 8.066, 0.629]], "O": [[8.879, 2.552, 9.789], [7.308, 1.782, 0.507], [2.95, 1.02, 7.31], [6.401, 3.557, 9.916], [4.631, 1.758, 9.311], [1.738, 0.39, 0.098], [6.6, 7.303, 4.773], [6.448, 4.784, 5.53], [3.359, 7.488, 5.049], [8.135, 4.821, 2.958], [2.7, 10.497, 3.094], [10.309, 9.086, 4.153], [8.688, 8.953, 1.644], [1.262, 6.853, 0.118], [1.707, 9.199, 10.518], [11.21, 2.24, 0.584], [8.708, 9.691, 8.903], [3.853, 4.18, 9.793], [4.929, 9.189, 6.079], [3.754, 6.448, 1.074], [1.835, 2.498, 9.883], [7.101, 2.358, 6.476], [3.834, 10.143, 0.658], [8.617, 6.287, 5.807], [9.598, 6.556, 1.362], [6.208, 8.658, 8.883], [1.574, 3.708, 6.429], [5.405, 6.506, 9.982], [10.804, 5.305, 6.814], [3.305, 10.735, 9.325], [4.145, 7.36, 7.749], [9.38, 3.866, 5.002], [1.286, 4.774, 8.857], [0.782, 10.873, 5.028], [4.712, 2.868, 5.263], [8.036, 7.756, 10.57], [7.529, 10.122, 6.63], [4.859, 0.724, 2.388], [5.383, 11.172, 7.685], [10.717, 2.975, 7.949], [9.683, 0.335, 1.627], [11.025, 0.927, 9.507], [5.994, 0.085, 5.021], [8.139, 4.35, 0.395], [0.735, 8.818, 1.847], [1.53, 5.872, 2.513], [5.015, 9.21, 2.662], [5.149, 3.791, 7.587], [6.596, 6.535, 7.466], [10.209, 10.018, 6.7], [10.458, 8.486, 10.944], [0.632, 0.975, 2.809], [5.841, 4.119, 1.524], [6.826, 6.574, 1.613], [9.962, 2.91, 2.674], [2.061, 4.513, 0.285], [2.693, 1.426, 4.463], [2.254, 9.007, 6.845], [6.933, 10.096, 10.907], [10.606, 6.125, 4.227], [7.498, 2.347, 3.529], [9.081, 0.822, 7.8], [9.393, 0.352, 4.697]], "Si": [[5.934, 10.434, 6.364], [4.129, 10.492, 2.257], [2.691, 10.434, 10.781], [1.709, 0.362, 3.845], [9.905, 5.351, 5.476], [2.21, 4.063, 9.971], [10.385, 10.412, 5.077], [7.483, 9.087, 9.784], [7.691, 3.037, 10.772], [5.94, 3.388, 6.188], [0.824, 1.522, 10.648], [6.987, 6.242, 5.929], [4.073, 0.586, 8.356], [0.739, 8.355, 0.294], [5.056, 3.287, 9.087], [3.583, 8.24, 6.491], [5.558, 7.176, 8.542], [0.534, 4.169, 7.498], [9.169, 7.859, 0.52], [9.874, 1.871, 8.733], [8.841, 10.47, 7.507], [7.222, 5.035, 1.594], [2.23, 5.952, 1.06], [10.63, 1.613, 1.972], [8.697, 3.421, 3.591]], "Zn": [[6.146, 2.214, 2.029], [4.98, 8.046, 4.156], [8.047, 11.184, 0.7], [4.644, 1.237, 4.292], [4.902, 5.198, 0.102], [10.332, 9.811, 2.296], [7.737, 1.162, 5.158], [2.938, 2.566, 6.065], [10.886, 5.636, 2.341]]}}, "structure_relaxed_by_dft": {"cubic_cell_side_angstrom": 11.157, "positions_angstrom": {"Ca": [[1.237, 7.608, 4.01], [8.442, 7.375, 3.426], [1.261, 10.646, 7.464], [5.441, 8.03, 0.63]], "O": [[8.874, 2.612, 9.679], [7.31, 1.775, 0.473], [2.935, 1.051, 7.239], [6.391, 3.57, 9.836], [4.629, 1.753, 9.257], [1.681, 0.321, 0.101], [6.564, 7.299, 4.747], [6.441, 4.771, 5.477], [3.332, 7.374, 4.993], [8.104, 4.824, 2.97], [2.697, 10.435, 3.07], [10.246, 9.02, 4.119], [8.636, 8.936, 1.606], [1.241, 6.737, 0.124], [1.732, 9.064, 10.412], [11.132, 2.242, 0.562], [8.623, 9.668, 8.883], [3.832, 4.158, 9.741], [4.859, 9.108, 6.044], [3.721, 6.407, 1.124], [1.85, 2.438, 9.824], [7.042, 2.341, 6.454], [3.821, 10.071, 0.63], [8.57, 6.297, 5.805], [9.548, 6.534, 1.381], [6.118, 8.619, 8.82], [1.652, 3.846, 6.398], [5.34, 6.467, 9.942], [10.718, 5.306, 6.846], [3.261, 10.677, 9.233], [4.056, 7.285, 7.709], [9.317, 3.846, 5.03], [1.248, 4.739, 8.877], [0.781, 10.81, 4.997], [4.699, 2.886, 5.172], [7.955, 7.703, 10.498], [7.482, 10.007, 6.577], [4.837, 0.743, 2.345], [5.36, 11.107, 7.618], [10.733, 2.904, 7.821], [9.612, 0.357, 1.641], [10.943, 0.892, 9.43], [5.964, 0.047, 4.958], [8.118, 4.344, 0.407], [0.757, 8.753, 1.809], [1.489, 5.791, 2.545], [5.009, 9.162, 2.636], [5.09, 3.788, 7.519], [6.526, 6.492, 7.435], [10.154, 9.938, 6.676], [10.395, 8.411, 10.84], [0.643, 0.994, 2.784], [5.819, 4.108, 1.532], [6.79, 6.569, 1.623], [9.936, 2.956, 2.672], [2.079, 4.413, 0.351], [2.678, 1.445, 4.432], [2.175, 8.92, 6.732], [6.819, 10.03, 10.867], [10.539, 6.079, 4.225], [7.473, 2.335, 3.506], [9.002, 0.827, 7.72], [9.34, 0.355, 4.683]], "Si": [[5.888, 10.332, 6.309], [4.119, 10.437, 2.222], [2.667, 10.33, 10.69], [1.708, 0.365, 3.819], [9.843, 5.339, 5.491], [2.201, 4.008, 9.953], [10.327, 10.336, 5.054], [7.388, 9.04, 9.732], [7.683, 3.044, 10.685], [5.902, 3.391, 6.132], [0.808, 1.482, 10.576], [6.942, 6.236, 5.899], [4.055, 0.602, 8.286], [0.74, 8.252, 0.266], [5.038, 3.287, 9.024], [3.518, 8.149, 6.428], [5.474, 7.129, 8.497], [0.563, 4.182, 7.472], [9.103, 7.806, 0.502], [9.832, 1.866, 8.633], [8.776, 10.397, 7.465], [7.197, 5.033, 1.601], [2.207, 5.871, 1.106], [10.566, 1.633, 1.964], [8.655, 3.422, 3.605]], "Zn": [[6.128, 2.201, 1.993], [4.928, 7.957, 4.087], [7.992, 11.074, 0.719], [4.619, 1.22, 4.272], [4.866, 5.163, 0.134], [10.303, 9.763, 2.258], [7.682, 1.148, 5.132], [2.925, 2.617, 5.992], [10.774, 5.491, 2.351]]}}, "run_times": ["melt and quench on the learned potential PET-MAD-S 1.6 (with VASP's single points, to correct its pressure), 6 runs (98 to 101 atoms): 3,524 to 9,009 s each on 4 vCPUs (AMD EPYC, Intel Xeon).", "r²SCAN+rVV10 relaxation in VASP, 6 runs (98 to 101 atoms): 614 to 3,551 s each on 16 vCPUs (AMD EPYC).", "r²SCAN response to a field in VASP, 4 runs (99 to 101 atoms): 1,234 to 2,352 s each on 16 vCPUs (AMD EPYC).", "r²SCAN+rVV10 force constants in VASP, 4 runs (99 to 101 atoms): 1,385 to 1,730 s each on 16 vCPUs (AMD EPYC).", "r²SCAN+rVV10 elastic constants in VASP, 5 runs (98 to 101 atoms): 2,200 to 2,833 s each on 16 vCPUs (AMD EPYC, Intel Xeon).", "HSE06 levels in VASP, 4 runs (99 to 101 atoms): 216 to 276 s each on 16 vCPUs (AMD EPYC, Intel Xeon).", "r²SCAN optical spectrum in VASP, 4 runs (99 to 101 atoms): 753 to 1,062 s each on 16 vCPUs (AMD EPYC).", "r²SCAN+rVV10 elastic constants in VASP, with no result: 2,323 s on 16 vCPUs (AMD EPYC)."]}